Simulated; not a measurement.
{"formula": "Cd3Te2Se", "space_group": "Cc", "property": "band gap under pressure", "method": {"name": "r²SCAN+rVV10, from cells of slightly less and more volume with the shape and atoms relaxed, at 0 K", "program": "dft", "known_error": "In our tests of r²SCAN on nine mostly stiff crystals without moments, the gap's dE/d ln V was on average 1.0 eV from the measured one and its dE/dP 7 meV per GPa, though a soft crystal's error per GPa can be many times that."}, "notes": ["The slopes leave out spin–orbit coupling, which can change them.", "The remaining notes are on the crystal's structure and ground state.", "Without spin–orbit coupling, a narrow gap in r²SCAN+rVV10 of a compound of Sb, Te, Hg or Tl can be too wide as well as too narrow.", "With spin–orbit coupling a gap in r²SCAN+rVV10 is usually too narrow, so it needn't be nearer the real one than the gap without."], "structure": {"cell": {"a": 7.808, "b": 13.531, "c": 7.801, "beta": 109.37}, "sites": [["Cd", "4a", 0, 0.0756, 0], ["Cd", "4a", 0.0038, 0.2404, 0.5182], ["Cd", "4a", 0.0236, 0.4164, 0.0196], ["Te", "4a", 0.3831, 0.0846, 0.1373], ["Te", "4a", 0.3844, 0.2533, 0.6368], ["Se", "4a", 0.3839, 0.42, 0.138]], "relaxed_in": "r²SCAN+rVV10", "starting_structure": "a calculated one from the Alexandria database"}, "values": {"gap_slope_with_pressure_meV_per_GPa": 60.3, "gap_slope_with_log_volume_eV": -2.79, "least_direct_gap_slope_with_log_volume_eV": -2.79, "hydrostatic_bulk_modulus_GPa": 46.2}, "ground_state": {"method": "r²SCAN+rVV10", "program": "dft", "energy_above_hull_meV_per_atom": 7, "band_gap_eV": 1.05, "band_gap_with_spin_orbit_eV": 0.84, "magnetic_order": "none"}, "notes_on_the_results": {"notes": ["With 2% less and more volume (steps of 0.02 in ln V), and the shape and atoms relaxed, the pressure changes by +0.97 and −0.88 GPa, which is a bulk modulus of 46.2 GPa. Each 1% of volume changes a by 0.33%, b by 0.34% and c by 0.33%, and the angles too.", "The r²SCAN+rVV10 gap changes by +56 meV when squeezed and by −55 meV when stretched, so dE/d ln V is −2.79 eV and dE/dP is 60.3 meV per GPa.", "The gap stays direct, so the least direct gap has nearly the same slope."]}, "run_times": {"this_property": ["r²SCAN+rVV10 relaxation in a fixed cell, 7 runs (12 atoms, 108 k-points): from 21 s (1 step) to 87 s (4 steps) on 16 vCPUs (AMD EPYC), summing to 5.4 min.", "r²SCAN+rVV10 single point with band energies, 3 runs (12 atoms): from 17 s (3×3×3 k-mesh, bands at 43 k-points) to 27 s (4×4×4 k-mesh, bands at 48 k-points) on 16 vCPUs (AMD EPYC), summing to 64 s.", "Together these used 1.7 vCPU-hours."]}}